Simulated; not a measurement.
{"material": "amorphous Si₈₁Al₁₉ oxide", "family": "silicate glasses and oxynitrides", "design": {"base": "Si", "second": "Al", "second_percent": 19, "third": null, "third_percent": 0, "fourth": null, "fourth_percent": 0, "nitrogen": 0}, "nominal_atomic_percent": {"Al": 6.54, "O": 65.58, "Si": 27.88}, "method": "One cell of this glass, which learned potentials quenched from the melt and DFT then relaxed. One cell's values scatter about the glass's. Springs kept the hot anions from pairing. So fast a quench leaves more disorder than a real glass has, and the composition may really crystallise or unmix. VASP then calculated the cells in r²SCAN+rVV10 at one k-point, without spin. A cell counts as relaxed if no force is over 0.15 eV/Å. A learned potential proposes how the ions follow a strain or a field, and directions in which it slides are pinned. That can leave one cell's modulus a fifth too high. The moduli are Voigt's averages, an upper bound. Neighbours are counted within 1.32 times the cation's usual distance to its three nearest anions, and their means are over the cations. The mean bond length averages each kind of bond's median. The formation energy is from the elements' crystals and molecules, whose runs had their own cutoff and k-meshes, with no correction. The electrons' responses are plain r²SCAN's. The spectrum is of independent electrons on a finer mesh, with the empty bands raised by HSE06's shift. Tauc's line is fitted where α is 30,000 to 200,000 per cm, and no gap is given where it ends well below the cells' lowest transitions. The index is at 633 nm, from ε∞ in a finite field, with that spectrum's dispersion.", "check_against_measurements": {"summary": "Against measurements on dense films and bulk glasses of oxides and oxynitrides, this method's mean error, and its root-mean-square error in a change, were: density 1% low and 5% (45 cases); Young's modulus 18% low and 21% (29 cases); index 1% high and 3% (34 cases); dielectric constant κ 3% low and 37% (76 cases); Tauc gap 13% low and 23% (31 cases, and 1 with no value). Over amorphous materials of all sorts, they were 1% high and 2% for 50 bond lengths, and 1% high and 13% for 53 coordination numbers. No formation energy or thermal conductivity was compared.", "properties": {"density": {"bar": "met", "least_change_taken_as_resolved": "12%"}, "Young's modulus": {"bar": "missed, with an error in a change of 21% (23% among films), against a bar of 11% and 64% for predicting no change", "least_change_taken_as_resolved": "26%"}, "refractive index": {"bar": "missed, with an error in a change of 4.1% among films, against a bar of 3.5% and 19% for predicting no change", "least_change_taken_as_resolved": "7%"}, "dielectric constant κ": {"bar": "missed, with an error in a change of 37% (45% among films), against a bar of 15% and 90% for predicting no change", "least_change_taken_as_resolved": "57%"}, "Tauc gap": {"bar": "missed, with an error in a change of 23%, against a bar of 9% and 39% for predicting no change", "least_change_taken_as_resolved": "26%"}, "mean bond length": {"bar": "missed, with an error in a change of 2.7% among films, against a bar of 2% and 22% for predicting no change", "least_change_taken_as_resolved": "4%"}, "mean coordination number": {"bar": "missed, with an error in a change of 13% (15% among films), against a bar of 10% and 69% for predicting no change", "least_change_taken_as_resolved": "17%"}}}, "atoms_in_the_cell": {"Al": 6, "O": 65, "Si": 28}, "density_g_per_cm3": 2.257, "youngs_modulus_gpa": 72.189, "mean_coordination": 3.941, "mean_bond_length_angstrom": 1.633, "formation_energy_ev_per_atom": -2.997, "static_dielectric_constant": 4.226, "refractive_index": 1.479, "tauc_gap_ev": 7.22, "bulk_modulus_gpa": 41.91, "shear_modulus_gpa": 29.758, "electronic_dielectric_constant": 2.164, "hse06_gap_between_levels_at_gamma_ev": 6.136, "failures": [], "structure_from_the_learned_potential": {"cubic_cell_side_angstrom": 11.369, "positions_angstrom": {"Al": [[6.932, 8.632, 1.95], [1.855, 5.148, 3.587], [3.796, 1.825, 1.436], [2.32, 0.236, 8.346], [11.033, 7.562, 7.647], [1.39, 2.985, 5.69]], "O": [[10.523, 10.349, 9.981], [9.503, 1.49, 9.857], [2.447, 6.116, 4.862], [8.002, 10.755, 10.296], [7.62, 8.57, 6.118], [2.9, 3.112, 6.525], [0.337, 10.414, 1.859], [2.898, 8.626, 5.709], [4.162, 8.585, 8.026], [8.083, 5.982, 8.433], [2.118, 2.022, 1.596], [2.458, 1.831, 8.804], [11.14, 5.995, 8.229], [9.452, 8.139, 7.941], [9.684, 0.312, 0.754], [2.605, 7.76, 10.084], [0.328, 4.156, 6.417], [3.596, 9.609, 0.405], [4.417, 6.221, 9.179], [11.175, 1.463, 2.683], [9.418, 10.85, 3.195], [4.583, 0.635, 0.55], [8.844, 1.682, 4.327], [0.663, 8.775, 8.29], [7.145, 3.283, 2.955], [4.613, 2.728, 2.601], [0.197, 3.901, 1.76], [6.966, 10.477, 7.838], [6.253, 4.671, 7.204], [5.515, 10.262, 10.102], [9.554, 4.046, 3.404], [0.418, 7.394, 5.842], [10.09, 11.04, 5.692], [9.428, 7.255, 4.629], [7.22, 8.344, 3.58], [2.426, 6.778, 7.494], [5.42, 4.256, 4.66], [1.581, 8.138, 1.133], [8.136, 3.291, 8.475], [9.819, 1.654, 7.268], [7.505, 10.996, 5.21], [6.364, 4.639, 9.874], [4.276, 3.605, 8.843], [6.013, 9.896, 1.34], [5.381, 5.199, 2.184], [4.029, 7.1, 0.874], [7.794, 7.564, 0.978], [1.826, 10.624, 9.703], [10.739, 3.532, 8.867], [4.124, 4.603, 11.318], [9.403, 7.07, 10.383], [1.473, 3.381, 3.883], [0.426, 11.313, 7.805], [0.065, 5.827, 3.517], [9.754, 5.804, 1.366], [5.283, 9.767, 5.925], [0.671, 1.425, 5.711], [7.277, 8.363, 9.403], [2.724, 5.208, 2.134], [3.238, 10.898, 7.101], [7.03, 6.239, 5.152], [1.81, 4.354, 8.624], [7.907, 3.815, 5.425], [10.312, 8.319, 1.155], [0.253, 8.372, 3.428]], "Si": [[8.544, 7.406, 9.027], [10.948, 0.707, 6.605], [6.607, 4.763, 5.648], [10.478, 4.881, 2.43], [3.885, 9.511, 6.702], [2.947, 8.162, 0.244], [8.935, 0.101, 4.632], [7.813, 7.6, 4.858], [6.841, 9.976, 6.298], [0.926, 2.604, 2.459], [0.319, 4.533, 8.0], [5.624, 3.856, 3.089], [9.291, 7.184, 0.599], [9.439, 0.051, 10.547], [10.495, 0.094, 2.122], [4.751, 4.776, 9.814], [9.542, 2.514, 8.612], [6.936, 9.947, 9.382], [10.999, 7.25, 4.372], [7.241, 4.625, 8.51], [8.354, 3.167, 4.028], [2.165, 7.217, 5.967], [4.958, 10.469, 0.253], [0.31, 8.807, 1.849], [4.049, 5.53, 1.298], [3.373, 7.346, 8.714], [0.451, 10.142, 9.054], [2.873, 3.218, 8.138]]}}, "structure_relaxed_by_dft": {"cubic_cell_side_angstrom": 11.351, "positions_angstrom": {"Al": [[6.9, 8.632, 1.954], [1.851, 5.138, 3.579], [3.785, 1.828, 1.427], [2.305, 0.242, 8.325], [11.012, 7.553, 7.631], [1.399, 2.986, 5.678]], "O": [[10.525, 10.325, 9.979], [9.476, 1.46, 9.816], [2.442, 6.103, 4.854], [7.997, 10.695, 10.289], [7.607, 8.542, 6.119], [2.909, 3.132, 6.514], [0.352, 10.404, 1.855], [2.886, 8.614, 5.698], [4.149, 8.581, 8.014], [8.086, 5.967, 8.397], [2.111, 2.021, 1.589], [2.427, 1.84, 8.774], [11.112, 5.989, 8.221], [9.438, 8.143, 7.93], [9.669, 0.318, 0.753], [2.601, 7.737, 10.077], [0.339, 4.16, 6.4], [3.576, 9.609, 0.406], [4.426, 6.214, 9.151], [11.151, 1.462, 2.694], [9.406, 10.814, 3.184], [4.574, 0.655, 0.529], [8.845, 1.67, 4.321], [0.671, 8.756, 8.271], [7.14, 3.28, 2.955], [4.6, 2.737, 2.582], [0.193, 3.902, 1.753], [6.954, 10.456, 7.828], [6.229, 4.664, 7.201], [5.497, 10.244, 10.078], [9.548, 4.046, 3.424], [0.415, 7.378, 5.839], [10.091, 11.004, 5.673], [9.407, 7.237, 4.616], [7.193, 8.332, 3.579], [2.421, 6.763, 7.487], [5.402, 4.236, 4.659], [1.577, 8.114, 1.137], [8.123, 3.28, 8.456], [9.801, 1.639, 7.237], [7.5, 10.971, 5.208], [6.37, 4.643, 9.866], [4.273, 3.595, 8.85], [5.996, 9.896, 1.333], [5.386, 5.209, 2.193], [4.037, 7.108, 0.886], [7.77, 7.572, 0.984], [1.844, 10.602, 9.682], [10.73, 3.506, 8.834], [4.127, 4.616, 11.306], [9.376, 7.06, 10.368], [1.468, 3.376, 3.876], [0.432, 11.294, 7.796], [0.072, 5.817, 3.515], [9.72, 5.812, 1.385], [5.272, 9.745, 5.909], [0.692, 1.424, 5.712], [7.238, 8.326, 9.376], [2.727, 5.205, 2.135], [3.224, 10.895, 7.074], [7.014, 6.217, 5.141], [1.811, 4.364, 8.611], [7.892, 3.797, 5.432], [10.291, 8.321, 1.152], [0.255, 8.36, 3.429]], "Si": [[8.526, 7.392, 9.006], [10.941, 0.695, 6.587], [6.59, 4.745, 5.645], [10.454, 4.877, 2.43], [3.872, 9.503, 6.686], [2.943, 8.154, 0.254], [8.927, 0.089, 4.619], [7.793, 7.579, 4.85], [6.831, 9.951, 6.288], [0.917, 2.604, 2.453], [0.317, 4.532, 7.986], [5.619, 3.854, 3.085], [9.266, 7.186, 0.604], [9.424, 0.033, 10.534], [10.482, 0.092, 2.118], [4.757, 4.776, 9.807], [9.523, 2.495, 8.584], [6.916, 9.917, 9.368], [10.979, 7.235, 4.367], [7.234, 4.618, 8.493], [8.348, 3.155, 4.031], [2.157, 7.202, 5.962], [4.939, 10.465, 0.244], [0.311, 8.796, 1.847], [4.054, 5.537, 1.306], [3.37, 7.336, 8.704], [0.462, 10.12, 9.045], [2.875, 3.226, 8.129]]}}, "run_times": ["melt and quench on the learned potential PET-MAD-S 1.6, 2 runs (96 to 99 atoms): 3,146 to 7,463 s each on 4 vCPUs (AMD EPYC, Intel Xeon).", "r²SCAN+rVV10 relaxation in VASP, 6 runs (96 to 104 atoms): 223 to 570 s each on 16 vCPUs (AMD EPYC, Intel Xeon).", "r²SCAN response to a field in VASP, 4 runs (96 to 104 atoms): 794 to 1,587 s each on 16 vCPUs (AMD EPYC, Intel Xeon).", "r²SCAN+rVV10 force constants in VASP, 4 runs (96 to 104 atoms): 397 to 493 s each on 16 vCPUs (AMD EPYC, Intel Xeon).", "r²SCAN+rVV10 elastic constants in VASP, 6 runs (96 to 104 atoms): 778 to 1,236 s each on 16 vCPUs (AMD EPYC, Intel Xeon).", "HSE06 levels in VASP, 4 runs (96 to 104 atoms): 113 to 127 s each on 16 vCPUs (AMD EPYC, Intel Xeon).", "r²SCAN optical spectrum in VASP, 4 runs (96 to 104 atoms): 377 to 621 s each on 16 vCPUs (AMD EPYC, Intel Xeon).", "r²SCAN response to a field in VASP (again, by damped steps, as the Born charges had missed their sum rule), 3 runs (96 to 104 atoms): 963 to 1,888 s each on 16 vCPUs (AMD EPYC, Intel Xeon).", "melt and quench on the learned potential PET-MAD-S 1.6 (with VASP's single points, to correct its pressure), 4 runs (96 to 104 atoms): 5,120 to 9,640 s each on 4 vCPUs (AMD EPYC)."]}